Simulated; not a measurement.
{"step": "CH3CHO* → CH3CO* + H*", "face": "CoSi₂(110)", "about": "Part of a network of reactions for the thermal atomic layer deposition of CoSi2 on itself. The slab was cut from the crystal at rev-vdW-DF2's lattice (a = 5.349 Å), and is 7.6 Å thick, with its lowest 60% of atoms held and Co and Si outermost. In rev-vdW-DF2 its surface energy is 16% above that of the lowest face that was tried, (111), at chemical potentials midway between those of the film's equilibria with its two neighbouring solids. In rev-vdW-DF2's tests of this slab with Cl, CO and an adatom, a finer k-mesh than the energies' moved an energy of adsorption by up to 0.03 eV (1.8%), a wider cell (where the site was the same) by 0.02 eV (1.3%), and more held layers by 0.03 eV (1.8%), where the percentages are of those energies' mean size.", "method": "Plane-wave PAW DFT in our DFT code. rev-vdW-DF2 made the structures and vibrations, from starts that learned potentials proposed, and r²SCAN+rVV10, optB88-vdW and RPBE are single points on those structures. optB88-vdW is close kin to rev-vdW-DF2, so their agreement shows little, and RPBE has no dispersion, so it binds large fragments too weakly. A star marks what is adsorbed. Each fragment is alone in its cell on a clean face, where a film that grows is crowded and rough. Energies are electronic, with no zero-point energy unless they say so. The slab is Co30Si60, with its lowest 54 atoms held, in a cell of 1.21 nm² by 25 Å, with a dipole correction. Its k-mesh is 2×2 shifted for structures and 3×3 shifted for energies, which are extrapolated from a Gaussian smearing of 0.2 eV. Each energy had a search for lower electronic states. rev-vdW-DF2's also tested for a magnet, and the other methods have spin only where it found one. Wavenumbers are with the slab held still, so by the reduced mass the stretch of a bond to one of its atoms is too low, by up to about half where that atom is much the lighter. Reactants and products are each at their lowest found, and apart, from runs that aren't among those timed here. Free molecules and solids were relaxed in rev-vdW-DF2 too, in cells and meshes of their own, and each method has one cutoff for them and the slab. Atoms count as bonded within 1.22 times the sum of their covalent radii plus 0.1 Å, and hollows of different stacking aren't told apart.", "search": "The learned potential PET-MAD began 18 scans and 40 guesses with the bonds half made, and refined the lowest, which it also tried at 24 other places. Another learned potential climbed from 32 copies of the lowest tops. DFT tried 4 of the lowest paths, and a lower one may exist. Moves between sites and conformers are taken to be faster than the step. One calculator jumped between all these structures, which is the likely cause of any warning on its trajectory's energy.", "known_errors": ["Against 15 barriers of small molecules on Ru, Rh, Ir and NiAl, derived from measurements (three are those of functionals that match molecular beams, one of them RPBE), the mean absolute error was 0.41 eV (46% of the mean size) in rev-vdW-DF2, 0.50 (55%) in r²SCAN+rVV10, 0.35 (39%) in optB88-vdW and 0.16 (18%) in RPBE. On average rev-vdW-DF2 put the 7 from the gas 0.56 eV (77%) too low, the 5 splittings on the surface 0.29 eV (31%) too low and the 3 recombinations 0.28 eV (22%) too high. In rev-vdW-DF2, 29 differences between them of over 0.2 eV (0.87 on average) were 58% off, and 86% had the right sign. So rev-vdW-DF2 missed our pass mark (0.2 eV and 25%, with differences under 50% off and 85% right in sign). RPBE met it. Trends between faces are barely tested. No measured case had a halogen, a precursor or a large ligand, or was on Mo or a silicide.", "A random 162 steps were searched again on PET-MAD alone, about three times as hard and from another seed. In rev-vdW-DF2 its top was over 0.1 eV lower (about 14% of a typical barrier) in 24, and that much higher in 11. Only 10 of the lower ones were converged saddles that lead to the products, and those were at most 0.5 eV lower.", "As a test of the program alone, VASP made r²SCAN+rVV10 single points on the same structures for 1099 steps of smaller fragments without spin. Its barriers differed from our DFT code's by a mean 0.004 eV (0.6% of their mean size), and by at most 0.03."], "outcome": "The top is a saddle that was converged on DFT's forces, with a negative curvature along its mode. DFT relaxations from its two sides gave the structures before and after it. Those could stop at 0.05 eV/Å, so either may be a shelf and no true minimum.", "top_above_the_reactants_eV": {"rev-vdW-DF2": 0.76, "r²SCAN+rVV10": 0.73, "optB88-vdW": 0.87, "RPBE": 0.83, "range": "0.14 eV, 18% of their mean size (0.14 eV without RPBE)"}, "top_above_the_free_molecule_eV": {"rev-vdW-DF2": -0.97, "r²SCAN+rVV10": -1.22, "optB88-vdW": -0.97, "RPBE": -0.1, "range": "1.12 eV, 137% of their mean size (0.25 eV without RPBE)", "signs": "agree"}, "reaction_energy_eV": {"rev-vdW-DF2": 0.38, "r²SCAN+rVV10": 0.27, "optB88-vdW": 0.47, "RPBE": 0.41, "range": "0.20 eV, 52% of their mean size (0.20 eV without RPBE)", "signs": "agree"}, "rates": {"about": "By transition-state theory, at kT/h over the highest in free energy of the top and the two sides, with no tunnelling, diffusion or count of equivalent paths. Where two fragments meet, a constant is per site, and is to be multiplied by both coverages. The adsorbate's atoms vibrate harmonically on a rigid slab, with imaginary modes and those under 50 cm⁻¹ raised to that, which understates the entropy of what is loosely bound.", "°C": [200, 300, 400], "forward": {"rev-vdW-DF2_zero_point_change_to_the_top_eV": -0.19, "rev-vdW-DF2_prefactor_over_the_top_at_300_°C_per_s": "5.5e+12", "log10_rate_constant_per_s": {"rev-vdW-DF2": [6.5, 7.7, 8.5], "r²SCAN+rVV10": [6.9, 8.0, 8.8], "optB88-vdW": [5.4, 6.7, 7.7], "RPBE": [5.8, 7.1, 8.0], "range": [1.5, 1.3, 1.1], "range_without_RPBE": [1.5, 1.3, 1.1]}}, "backward": {"rev-vdW-DF2_zero_point_change_to_the_top_eV": -0.05, "rev-vdW-DF2_prefactor_over_the_top_at_300_°C_per_s": "3.6e+12", "log10_rate_constant_per_s": {"rev-vdW-DF2": [9.1, 9.7, 10.2], "r²SCAN+rVV10": [8.2, 9.0, 9.5], "optB88-vdW": [8.8, 9.5, 10.0], "RPBE": [8.7, 9.4, 9.9], "range": [0.9, 0.7, 0.7], "range_without_RPBE": [0.9, 0.7, 0.7]}}, "from_the_gas": {"about": "Of an ideal gas that is trapped at every collision, and then either leaves or takes this step, on 15 sites a nm².", "collisions_per_site_and_s_at_10_Pa": [12000.0, 11000.0, 10000.0], "log10_chance_per_collision": {"rev-vdW-DF2": [0.0, 0.0, 0.0], "r²SCAN+rVV10": [0.0, 0.0, 0.0], "optB88-vdW": [0.0, 0.0, 0.0], "RPBE": [-3.1, -3.4, -3.5], "range": [3.1, 3.4, 3.5], "range_without_RPBE": [0.0, 0.0, 0.0]}}}, "in_rev-vdW-DF2": {"apart": {"CH3CHO*": "C to 1 Si; O to 1 Si", "CH3CO*": "C to 1 Si; O to 1 Si", "H*": "H to 1 Co and 1 Si"}, "along_the_path": {"before": {"eV_against_the_top_on_the_structures_mesh": -0.76, "parting_C5–H6_Å": 1.11, "bonded": "C to 1 Si; O to 1 Si"}, "top": {"eV_against_the_top_on_the_structures_mesh": 0.0, "parting_C5–H6_Å": 1.6, "bonded": "C to 1 Si; H to 1 Co; O to 1 Si"}, "after": {"eV_against_the_top_on_the_structures_mesh": -0.36, "parting_C5–H6_Å": 2.81, "bonded": "C to 1 Si; H to 1 Co and 1 Si; O to 1 Si"}}, "at_the_top": {"bonds_to_the_slab_Å": {"C5–Si(s)": [1.88], "H6–Co(s)": [1.67], "O7–Si(s)": [1.77]}, "own_bonds_Å": {"C1–H2": 1.1, "C1–H3": 1.1, "C1–H4": 1.1, "C1–C5": 1.5, "C5–O7": 1.34}, "bader_charge_e": -1.29, "bader_charges_e": {"C1": 0.04, "H2": 0.04, "H3": 0.04, "H4": 0.03, "C5": -0.0, "H6": -0.13, "O7": -1.3}, "work_function_eV": {"clean": 5.09, "with_it": 4.75}, "d_band_centre_of_the_bonded_atoms_when_clean_eV": -1.17, "largest_move_of_a_slab_atom_Å": 0.21, "wavenumbers_cm-1": "569i 85 186 206 224 309 394 449 624 725 902 980 1116 1143 1237 1345 1407 1423 2935 2995 3040", "structure_Å": "C1 0.00 0.00 2.93; H2 -0.12 -0.85 3.62; H3 -0.63 0.83 3.30; H4 1.05 0.33 2.91; C5 -0.48 -0.37 1.56; H6 0.64 -1.42 1.13; O7 -1.70 -0.91 1.53; Si(s) 0.17 0.21 -0.10; Co(s) 1.92 -1.40 0.04; Si(s) -2.53 -0.93 -0.03"}}, "notes": ["No barrier was sought between the gas and its adsorbed state."], "run_times": ["a search for a fragment's poses with the learned potential PET-MAD (97 atoms): 815 s on 16 vCPUs (Intel Xeon).", "a search for a step's saddles with the learned potential PET-MAD (97 atoms): 1,390 s on 16 vCPUs (Intel Xeon).", "rev-vdW-DF2 search for a saddle and its ends in our DFT code, with the learned potential PET-MAD choosing the steps, 2 runs (97 atoms): 1,045 to 1,438 s each on 16 vCPUs (AMD EPYC, Intel Xeon).", "rev-vdW-DF2 relaxation of a slab in our DFT code (90 atoms): 25 s on 16 vCPUs (AMD EPYC).", "rev-vdW-DF2 single point on a slab in our DFT code, with a search for lower electronic states, 3 runs (90 to 97 atoms): 59 to 470 s each on 16 vCPUs (AMD EPYC, Intel Xeon).", "r²SCAN+rVV10 single point on a slab in our DFT code, with a search for lower electronic states, 2 runs (90 to 97 atoms): 132 to 253 s each on 16 vCPUs (AMD EPYC, Intel Xeon).", "optB88-vdW single point on a slab in our DFT code, with a search for lower electronic states, 2 runs (90 to 97 atoms): 93 to 154 s each on 16 vCPUs (Intel Xeon).", "RPBE single point on a slab in our DFT code, with a search for lower electronic states, 2 runs (90 to 97 atoms): 38 to 82 s each on 16 vCPUs (AMD EPYC, Intel Xeon).", "searches for saddles and their ends with a learned potential, and not DFT (97 atoms): 21 s on one shared H100.", "rev-vdW-DF2 force constants of an adsorbate by finite differences in our DFT code, 2 runs (97 atoms): 314 to 632 s each on 16 vCPUs (AMD EPYC)."]}